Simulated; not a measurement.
{"film": "Ir", "face": "Ir(111)", "precursor": "IrCp(CO)2", "co_reactants": ["(CH3)2NNH2"], "abbreviations": {"CpH": "cyclopentadiene, C5H6", "Cp": "cyclopentadienyl, C5H5"}, "about": "A calculated cycle of thermal atomic layer deposition (ALD), in growth on one face of the film itself, so it says nothing of nucleation on another material. Its values are calculated, and use a measurement only where they say so. The precursor and the process may never have been tried, and volatility wasn't calculated. * marks an adsorbed species, (g) a gas and (s) a solid. Formulas show which atoms are joined, and no multiple bonds.", "caveat": "In rev-vdW-DF2's tests of this slab with Cl, CO and an adatom, a finer k-mesh than the energies' moved an energy of adsorption by up to 0.02 eV (1.0%), a wider cell (where the site was the same) by 0.05 eV (2.3%), and more held layers by 0.06 eV (2.9%), where the percentages are of those energies' mean size.", "series": ["Thermal ALD on Ir(111) with (CH3)2NNH2, in which the metal's precursor changes", "Thermal ALD on Ir(111) from IrCp(CO)2, in which the co-reactant changes", "Thermal ALD from IrCp(CO)2 and (CH3)2NNH2, in which the film or its face changes"], "conditions": "IrCp(CO)2 at 10 Pa for 2 s, then (CH3)2NNH2 at 100 Pa for 10 s, each followed by 5 s in vacuum.", "method": {"slab": "The slab was cut from the crystal at rev-vdW-DF2's lattice (a = 3.859 Å), and is 11.1 Å thick, with its lowest 67% of atoms held.", "dft": "Plane-wave PAW DFT in our DFT code. Each adsorbed fragment and each step was calculated alone on a slab about 11 to 14 Å wide. Learned potentials proposed poses and paths, and rev-vdW-DF2 gave the structures and the adsorbates' harmonic vibrations. r²SCAN+rVV10, optB88-vdW and RPBE are single points on those. optB88-vdW is close kin to rev-vdW-DF2, so their agreement shows little. RPBE has no dispersion, and can leave a molecule unbound on those structures, which acts as a false barrier to its landing, so its kinetics means little for bulky precursors.", "network": "The steps were listed by rule: the loss of each ligand, the scissions of small fragments, chosen transfers of H and of ligands, and the ways to volatile products. A step outside that list may be faster. A metal complex or silane that any of our cycles doses is taken only in the pose in which it lands, even where a step makes it on the face. Some have a form that is lower by 0.2 to about 2 eV, so such a step can be far too slow. A larger ligand breaks down only by the one or two routes that a rough search with the learned potential PET-MAD found easiest, and takes H in one order. That choice matters: for one Ru precursor, adding other cycles' carbon fragments cut the growth 7 to 600 times, and the precursor's own deposition thousands of times.", "rates": "Harmonic transition-state theory, on the adsorbates' own modes less a saddle's lowest, with those under 50 cm⁻¹ raised to that, and ideal gases with their full entropy. There's no tunnelling, and equivalent paths count once. Diffusion and a molecule's landing in its adsorbed state are assumed to have no barrier. An atom joins or leaves a solid, with no barrier, as a bare adatom. On a flat face a lone one usually lies well above the solid, so the last ligand may leave more easily at a real step or island. A metal atom can also do so with one of the face's O, as at a kink, and in a further run with one halogen. Either can give etching, which may or may not be real. Where DFT's layers of a compound film's own elements, or of Al or Zn, gather into islands, atoms also pass straight between those and the solids, which can speed etching as well as growth, though a step's values are a lone adatom's. Other atoms first have to leave theirs.", "simulation": "Our own mean-field rate equations, with 15 sites a nm² and nothing fitted to measurements, ran from the clean face for up to 100 cycles. Residues can go on building up for thousands, so even a growth that isn't marked as still changing may later fall, or stop. By-products never return, one with a metal, Si or B but no C or H leaves no faster than its vapour pressure in that functional allows (where it isn't also a reactant, and the calculated solids and 100 Pa of O2 can make it up; RPBE's is often many powers of ten above the others', and can give false etching), and the face keeps its structure. In a cycle, residues stay on top and block the face, and a solid that their chemical potentials favour is only noted. The precursor was also run by itself, on the steps that all its cycles on this face share, and once more with its metal's carbides, nitrides, oxides and phosphides free to grow and one atomic layer of the film within reach. Any carbon of its own can also become graphite, with no barrier, in a third such run, and in no other. In those three its own O, and its N except on a nitride, are crowded as its other fragments are. No other solid has a surface of its own, so the model can miss the growth of an oxide that ends a real window. The cycles ended sooner only where they repeated exactly, or were very slow to integrate. Any others are marked as still changing if their deposit varied by over 5% plus 0.005 atoms a nm² in the last 30, unless they swing. A swing's mean can depend on the time steps. Bare foreign adatoms that are under 1e-20 a site name no solid, unless the face also holds islands of them, or bare carbon chains.", "crowding": "A fragment's binding weakens as in DFT's layers of it, or of one with the same two or more atoms other than H, and steeply beyond the densest, which a small cell can make too sharp for a large ligand. Any other, and NH3, is raised by the layer's spreading pressure times its van der Waals footprint, and if it's volatile by at most its binding. Any attraction in DFT's layers is left out, unless single atoms gather into islands. A gas with a calculated vapour pressure counts as volatile above 1e-4 Pa, a sharp switch that can itself start or stop the growth. Only this cycle's own layers lend their curves, so another cycle on this face may crowd the same fragment differently. A molecule that may lie on top of the layer takes almost no room, so one that evaporates slowly can pile up past a layer. A metal complex's saddle is raised as its reactants are, and any other by the mean of its two sides. There are no hydrogen bonds between unlike species, so NH3 and H2O are hindered too much. In 5678 of our rev-vdW-DF2 calculations of a fragment or a saddle in a layer of another, made after this rule was chosen, the mean rise was 0.52 eV, and 0.80 eV by this rule, whose mean error was 0.50 eV (77% of the rises' mean size). 40% of those layers were of O, CO, Cl or F, and 75% on pure metals. A full layer can jam, since a step's products need their whole size in it, which can give a false lack of growth. Growth can be very sensitive to those sizes: making one residue 7% smaller cut one cycle's a hundredfold, and giving fragments that differ only in H their own sizes, in place of one, moved some onsets by over 200 K, in several functionals alike. The model also assumes that H crowds only H, that bare metal atoms crowd only each other, that a co-reactant's own O, N, halogen, Si, B, Al or Zn species crowd only each other (but for O beside a halide or oxide precursor), and that all the rest crowd each other. In DFT's layers those groups do crowd each other. The assumption stands in for a real layer's defects and for reactions on top of it, so the groups' amounts can add up to more than a real face holds. One further run has a single group. Where a layer was calculated in two cells, and its lone fragment binds more strongly in the wider one than in the narrower, that gain is left out, as is any smaller repulsion."}, "checks_against_measurements": ["This model missed our pass mark against published processes (70% of each outcome right, and temperatures within 50 K, better than guessing their median and 75% in order). So did an earlier version, whose cases guided its changes. It ran at its own doses, on flat faces, and is fitted to no case, but wasn't built blind to any. Growth counted, self-limited or not, at any temperature that the paper tried, unless one foreign solid stayed favoured. The figures are rev-vdW-DF2's. Its new cases are too few for a pass. Of 6 processes that grew the metal, it grew it in 3, but all of those are just old cases with one more dose. In 6 that grew an oxide or a nitride, it grew no metal, but nothing else either. For 7 precursors, its temperatures of decomposition were a mean 219 K from the published ones (42% of the absolute temperature; +162 K with its sign), or 120 K (23%; +40 K) if their carbon can become graphite, against 85 K for guessing their median. Many of the published ones are only upper bounds, and one is disputed. On the old cases, which are no test of the changes, it grew the metal in 19 of the 24 that did (RPBE in 4, and rev-vdW-DF2 in 2 if every adsorbate crowds every other), and wrongly in 3 of the 11 that didn't. It was off by 78 K (16%; +58 K) in 18 lowest reported temperatures of growth, against 47 K for guessing, and by 267 K (50%; +255 K) in 8 of decomposition, or 126 K (24%; +37 K) with graphite, against 86 K. Temperatures outside 50 to 650 °C count as those ends, and without graphite 9 of the 15 precursors didn't decompose below 650 °C. Most of the processes that grew the metal burn the ligands of Ru, Rh or Ir, and none confirms the model's growth from a chloride, or of a silicide or an aluminide.", "Against the tabulated enthalpies of 26 whole reactions of 12 precursors (halides, carbonyls and RuO₄), for each molecule of precursor, the mean absolute error was 1.57 eV (47% of the mean size) in rev-vdW-DF2, 1.59 (47%) in r²SCAN+rVV10, 1.94 (57%) in optB88-vdW and 1.76 (52%) in RPBE. Every one was too far uphill in every method, so the methods' spread doesn't show this error. VASP repeated three of them in all but RPBE, and was a further 0.05 to 0.36 eV uphill (2% to 13% of the error). In rev-vdW-DF2, 93 differences between them of over 0.3 eV (5.1 on average) were 15% off, and 95% had the right sign. So rev-vdW-DF2 missed our pass mark (0.5 eV and 15%). For 3 that burn two precursors' ligands, the mean absolute error was 5.53 eV (8.9% of the mean size) in rev-vdW-DF2, 4.46 (7.1%) in r²SCAN+rVV10, 5.67 (9.1%) in optB88-vdW and 4.88 (7.8%) in RPBE. So rev-vdW-DF2 missed our pass mark (the same).", "Against 15 barriers of small molecules on Ru, Rh, Ir and NiAl, derived from measurements (three are those of functionals that match molecular beams, one of them RPBE), the mean absolute error was 0.41 eV (46% of the mean size) in rev-vdW-DF2, 0.50 (55%) in r²SCAN+rVV10, 0.35 (39%) in optB88-vdW and 0.16 (18%) in RPBE. On average rev-vdW-DF2 put the 7 from the gas 0.56 eV (77%) too low, the 5 splittings on the surface 0.29 eV (31%) too low and the 3 recombinations 0.28 eV (22%) too high. In rev-vdW-DF2, 29 differences between them of over 0.2 eV (0.87 on average) were 58% off, and 86% had the right sign. So rev-vdW-DF2 missed our pass mark (0.2 eV and 25%, with differences under 50% off and 85% right in sign). RPBE met it. Trends between faces are barely tested. No measured case had a halogen, a precursor or a large ligand, or was on Mo or a silicide.", "Against 9 binding energies of H, O and small molecules on Ru, Rh and Ir, derived from measurements, the mean absolute error was 0.33 eV (29% of the mean size) in rev-vdW-DF2, 0.49 (43%) in r²SCAN+rVV10, 0.33 (29%) in optB88-vdW and 0.29 (25%) in RPBE. In rev-vdW-DF2, all of them were too strong. RPBE's error is mostly that of NH₃ and two alkanes, which it binds too weakly or not at all. In rev-vdW-DF2, 7 differences between them of over 0.2 eV (0.61 on average) were 25% off, and 100% had the right sign. So rev-vdW-DF2 missed our pass mark (0.2 eV and 25%, with differences under 50% off and 85% right in sign). Trends between faces are barely tested. No measured case had a halogen, a precursor or a large ligand, or was on Mo or a compound."], "this_network": {"fragments": 99, "steps": {"with a saddle": 157, "with an estimated top": 1}, "layers": 18}, "how_steps_are_given": "Each functional's list is the reaction energy and the barrier (electronic, in eV), and log10 of the rate constant per second at 200, 300 and 400 °C. All are for the bare face, and count from reactants that lie apart, so crowding changes them. A rate is the constant times each reactant's coverage, and a landing's is for one site at its dose's pressure. The bonds and the prefactor are rev-vdW-DF2's, and the prefactor goes with the electronic barrier at 300 °C. The lists of fastest steps rank only scissions, chosen transfers and desorption, and not additions or most other reverse steps, which may be faster.", "cycle": {"simulation": "rev-vdW-DF2's at 500 °C", "outcome": "self-limited growth, with solid C favoured", "its last cycle's balance for each Ir atom, to two figures, without traces but with side reactions, which an endless supply of gas can make huge": "IrCp(CO)2(g) + 53000 (CH3)2NNH2(g) → Ir(s) + 0.35 HN(CH3)2(g) + 33000 CH3NCH2(g) + 0.28 N2H4(g) + 0.79 CH2NH(g) + 0.077 C2H2(g) + 0.091 NHNH(g) + 40000 HCN(g) + 2 CO(g) + 98000 H2(g) + 13000 N2(g) + 7400 NH3(g)", "route": "One closed route along that cycle's net flows, for one unit of Ir. Others run beside it, so its net reaction needn't be the balance.", "net": {"reaction": "IrCp(CO)2(g) + 5 (CH3)2NNH2(g) → Ir(s) + 5 CH3NCH2(g) + 5 HCN(g) + 2 CO(g) + 15/2 H2(g)", "electronic energy, and free energy at 200, 300 and 400 °C with each gas at 1 bar, in eV": {"rev-vdW-DF2": [9.8, -1.96, -3.92, -5.9], "r²SCAN+rVV10": [11.14, -0.61, -2.57, -4.55], "optB88-vdW": [8.98, -2.78, -4.74, -6.72], "RPBE": [7.77, -3.98, -5.94, -7.93]}, "agreement": "The functionals agree on the sign at 300 °C, where they differ by up to 3.37 eV, or 79% of its mean size.", "by_other_methods": {"about": "Enthalpy at 298 K, partly from measurement. The gases and the solid's free atoms are in each method, in Gaussians, with rev-vdW-DF2's vibrations. The atoms condense by their elements' measured enthalpies of sublimation (CRC Handbook, 2000), and a compound forms from its elements in rev-vdW-DF2. It has no spin–orbit coupling, whose lowering of a heavy atom would put deposition further downhill. No rate or simulation uses it. Against the tabulated enthalpies of 12 reductions of gaseous halides and oxides by H₂, the mean absolute error was 0.46 eV (20% of the mean size) in ωB97M-V, 0.55 (23%) in ωB97M(2) and 0.35 (15%) in CCSD(T). So ωB97M-V missed our pass mark (0.5 eV and 15%). On the 26 reactions by which the slabs' methods were checked, the mean absolute error was 0.72 eV (21% of the mean size) in ωB97M-V, 0.85 (25%) in ωB97M(2) and 0.32 (9.4%) in CCSD(T). On the 3 that burn ligands, the mean absolute error was 1.68 eV (2.7% of the mean size) in ωB97M-V, 1.68 (2.7%) in ωB97M(2) and 0.32 (2.1%) in CCSD(T) (on the 1 that gave a value). No scored case had Rh or Ir.", "enthalpy_at_25_°C_eV": {"CCSD(T)": 6.22, "ωB97M-V": 7.05, "ωB97M(2)": 7.39}}}, "doses": [{"dose": "IrCp(CO)2", "sum": "IrCp(CO)2(g) → Ir(s) + CCHCHCHC* + 2 CO(g) + H2(g)", "steps": [{"step": "IrCp(CO)2(g) → IrCp(CO)2*", "rev-vdW-DF2": [-3.55, 0.0, 3.7, 3.6, 3.6], "r²SCAN+rVV10": [-4.08, 0.0, 3.7, 3.6, 3.6], "optB88-vdW": [-3.45, 0.0, 3.7, 3.6, 3.6], "RPBE": [-1.36, 0.0, 3.7, 3.6, 3.6]}, {"step": "IrCp(CO)2* → IrCp(CO)* + CO*", "rev-vdW-DF2": [-0.35, 0.32, 9.5, 10.2, 10.7], "r²SCAN+rVV10": [-0.42, 0.3, 9.7, 10.4, 10.9], "optB88-vdW": [-0.41, 0.27, 10.1, 10.7, 11.1], "RPBE": [-0.88, 0.0, 13.0, 13.1, 13.1], "bonds_at_the_saddle": "Ir–C 2.41 Å", "log10_prefactor": 13.0}, {"step": "IrCp(CO)* → Ir(Cp)* + CO*", "rev-vdW-DF2": [-0.37, 0.06, 12.0, 12.1, 12.2], "r²SCAN+rVV10": [-0.42, 0.03, 12.3, 12.3, 12.4], "optB88-vdW": [-0.39, 0.05, 12.1, 12.2, 12.3], "RPBE": [-0.55, 0.04, 12.2, 12.3, 12.3], "bonds_at_the_saddle": "Ir–C 2.47 Å", "log10_prefactor": 12.6}, {"step": "Ir(Cp)* → Ir(cyclo[CCHCHCHCH])* + H*", "rev-vdW-DF2": [0.62, 1.43, -1.8, 0.7, 2.4], "r²SCAN+rVV10": [0.55, 1.45, -2.0, 0.5, 2.2], "optB88-vdW": [0.75, 1.51, -2.6, 0.0, 1.8], "RPBE": [1.4, 1.75, -5.1, -2.1, 0.0], "bonds_at_the_saddle": "C–H 1.38 Å", "log10_prefactor": 13.2}, {"step": "Ir(cyclo[CCHCHCHCH])* → Ir* + cyclo[CCHCHCHCH]*", "rev-vdW-DF2": [0.56, 1.0, 2.7, 4.5, 5.8], "r²SCAN+rVV10": [0.59, 1.09, 1.6, 3.7, 5.1], "optB88-vdW": [0.57, 0.88, 3.9, 5.5, 6.7], "RPBE": [0.55, 0.82, 4.5, 6.0, 7.1], "bonds_at_the_saddle": "Ir–C 2.85 Å", "log10_prefactor": 13.3}, {"step": "cyclo[CCHCHCHCH]* → CHCHCHCHC*", "rev-vdW-DF2": [-0.77, 0.88, 4.1, 5.6, 6.8], "r²SCAN+rVV10": [-0.87, 0.86, 4.3, 5.9, 7.0], "optB88-vdW": [-0.73, 0.92, 3.6, 5.3, 6.5], "RPBE": [-0.75, 0.9, 3.9, 5.5, 6.7], "bonds_at_the_saddle": "C–C 2.00 Å", "log10_prefactor": 13.4}, {"step": "CHCHCHCHC* → CCHCHCHC* + H*", "rev-vdW-DF2": [-0.17, 0.52, 9.1, 9.9, 10.5], "r²SCAN+rVV10": [-0.21, 0.49, 9.4, 10.2, 10.7], "optB88-vdW": [-0.2, 0.55, 8.8, 9.7, 10.3], "RPBE": [-0.25, 0.49, 9.4, 10.1, 10.7], "bonds_at_the_saddle": "C–H 1.32 Å", "log10_prefactor": 14.4}, {"step": "CO* → CO(g)", "times": "2", "rev-vdW-DF2": [2.18, 2.18, -6.5, -2.7, 0.0], "r²SCAN+rVV10": [2.43, 2.43, -9.2, -4.8, -1.8], "optB88-vdW": [2.13, 2.13, -6.0, -2.3, 0.4], "RPBE": [1.8, 1.8, -2.5, 0.7, 2.9], "log10_prefactor": 16.5}, {"step": "2 H* → H2*", "rev-vdW-DF2": [0.96, 1.01, 4.0, 6.0, 7.3], "r²SCAN+rVV10": [1.18, 1.19, 2.2, 4.4, 6.0], "optB88-vdW": [0.88, 0.95, 4.7, 6.5, 7.8], "RPBE": [0.77, 0.93, 4.9, 6.7, 7.9], "bonds_at_the_saddle": "H–H 0.76 Å", "log10_prefactor": 14.9}, {"step": "H2* → H2(g)", "rev-vdW-DF2": [0.05, 0.05, 11.1, 11.0, 11.0], "r²SCAN+rVV10": [0.06, 0.06, 11.0, 10.9, 10.9], "optB88-vdW": [0.06, 0.06, 11.0, 10.9, 10.9], "RPBE": [-0.02, 0.0, 11.8, 11.6, 11.5], "log10_prefactor": 11.4}, {"step": "Ir* → Ir(s)", "reaction_energy_eV": {"rev-vdW-DF2": -1.83, "r²SCAN+rVV10": -1.93, "optB88-vdW": -1.73, "RPBE": -1.72}}]}, {"dose": "(CH3)2NNH2", "sum": "5 (CH3)2NNH2(g) + CCHCHCHC* → 5 CH3NCH2(g) + 5 HCN(g) + 13/2 H2(g)", "steps": [{"step": "(CH3)2NNH2(g) → (CH3)2NNH2*", "times": "5", "rev-vdW-DF2": [-1.85, 0.0, 5.0, 5.0, 4.9], "r²SCAN+rVV10": [-2.19, 0.0, 5.0, 5.0, 4.9], "optB88-vdW": [-1.83, 0.0, 5.0, 5.0, 4.9], "RPBE": [-0.47, 0.0, 3.8, 3.1, 2.7]}, {"step": "(CH3)2NNH2* → N(CH3)2* + NH2*", "times": "5", "rev-vdW-DF2": [-0.88, 0.2, 11.5, 11.8, 12.0], "r²SCAN+rVV10": [-0.96, 0.29, 10.6, 11.0, 11.3], "optB88-vdW": [-0.86, 0.17, 11.9, 12.1, 12.2], "RPBE": [-0.81, 0.2, 11.5, 11.8, 12.0], "bonds_at_the_saddle": "N–N 1.90 Å", "log10_prefactor": 13.5}, {"step": "CCHCHCHC* → CHCHCHC* + C*", "rev-vdW-DF2": [0.59, 1.66, -4.9, -1.9, 0.2], "r²SCAN+rVV10": [0.45, 1.64, -4.8, -1.8, 0.3], "optB88-vdW": [0.71, 1.67, -5.1, -2.1, 0.1], "RPBE": [0.73, 1.72, -5.6, -2.5, -0.3], "bonds_at_the_saddle": "C–C 2.58 Å", "log10_prefactor": 12.6}, {"step": "CHCHCHC* → CHCHC* + CH*", "rev-vdW-DF2": [-0.22, 0.89, 4.4, 6.0, 7.1], "r²SCAN+rVV10": [-0.3, 0.92, 4.0, 5.7, 6.8], "optB88-vdW": [-0.18, 0.94, 3.8, 5.5, 6.7], "RPBE": [-0.19, 0.93, 3.9, 5.6, 6.7], "bonds_at_the_saddle": "C–C 1.95 Å", "log10_prefactor": 13.7}, {"step": "N(CH3)2* → CH3NCH2* + H*", "times": "5", "rev-vdW-DF2": [-0.54, 0.39, 9.7, 10.3, 10.7], "r²SCAN+rVV10": [-0.6, 0.35, 10.1, 10.6, 10.9], "optB88-vdW": [-0.48, 0.48, 8.7, 9.5, 10.0], "RPBE": [-0.46, 0.46, 8.9, 9.6, 10.1], "bonds_at_the_saddle": "C–H 1.40 Å", "log10_prefactor": 13.6}, {"step": "CH3NCH2* → CH3NCH2(g)", "times": "5", "rev-vdW-DF2": [1.98, 1.98, -1.9, 1.6, 4.1], "r²SCAN+rVV10": [2.27, 2.27, -4.9, -0.9, 1.9], "optB88-vdW": [1.9, 1.9, -1.1, 2.3, 4.6], "RPBE": [0.85, 0.85, 10.2, 11.6, 12.6], "log10_prefactor": 19.0}, {"step": "CHCHC* → CHC* + CH*", "rev-vdW-DF2": [0.0, 1.27, 0.6, 2.9, 4.5], "r²SCAN+rVV10": [-0.08, 1.32, 0.2, 2.5, 4.1], "optB88-vdW": [0.05, 1.3, 0.4, 2.7, 4.3], "RPBE": [0.01, 1.29, 0.5, 2.8, 4.4], "bonds_at_the_saddle": "C–C 2.00 Å", "log10_prefactor": 14.1}, {"step": "CHC* → CH* + C*", "rev-vdW-DF2": [-0.72, 0.72, 5.1, 6.4, 7.3], "r²SCAN+rVV10": [-0.79, 0.73, 5.1, 6.4, 7.3], "optB88-vdW": [-0.68, 0.74, 5.0, 6.3, 7.2], "RPBE": [-0.65, 0.76, 4.8, 6.1, 7.1], "bonds_at_the_saddle": "C–C 2.29 Å", "log10_prefactor": 12.8}, {"step": "NH2* → NH* + H*", "times": "5", "rev-vdW-DF2": [-0.21, 1.04, 3.8, 5.5, 6.6], "r²SCAN+rVV10": [-0.25, 1.05, 3.7, 5.4, 6.6], "optB88-vdW": [-0.19, 1.1, 3.2, 5.0, 6.2], "RPBE": [-0.15, 1.13, 2.9, 4.7, 6.0], "bonds_at_the_saddle": "N–H 1.36 Å", "log10_prefactor": 14.6}, {"step": "NH* → H* + N*", "times": "5", "rev-vdW-DF2": [0.21, 1.19, 2.1, 4.1, 5.5], "r²SCAN+rVV10": [0.14, 1.21, 2.0, 4.0, 5.4], "optB88-vdW": [0.23, 1.24, 1.6, 3.7, 5.1], "RPBE": [0.23, 1.2, 2.1, 4.1, 5.5], "bonds_at_the_saddle": "N–H 1.41 Å", "log10_prefactor": 14.6}, {"step": "CH* + N* → HCN*", "times": "3", "rev-vdW-DF2": [0.89, 1.75, -5.2, -1.9, 0.4], "r²SCAN+rVV10": [0.99, 1.85, -6.3, -2.8, -0.4], "optB88-vdW": [0.82, 1.75, -5.2, -2.0, 0.3], "RPBE": [0.8, 1.7, -4.7, -1.5, 0.7], "bonds_at_the_saddle": "C–N 1.71 Å", "log10_prefactor": 13.5}, {"step": "C* + N* → CN*", "times": "2", "rev-vdW-DF2": [0.52, 2.03, -7.8, -4.0, -1.4], "r²SCAN+rVV10": [0.6, 2.18, -9.3, -5.3, -2.5], "optB88-vdW": [0.37, 2.03, -7.7, -4.0, -1.4], "RPBE": [0.28, 1.96, -7.0, -3.4, -0.8], "bonds_at_the_saddle": "C–N 1.79 Å", "log10_prefactor": 13.8}, {"step": "CN* + H* → HCN*", "times": "2", "rev-vdW-DF2": [-0.1, 0.95, 2.7, 4.4, 5.6], "r²SCAN+rVV10": [0.01, 1.07, 1.4, 3.3, 4.7], "optB88-vdW": [-0.05, 1.04, 1.8, 3.6, 4.9], "RPBE": [-0.02, 1.02, 2.0, 3.8, 5.1], "bonds_at_the_saddle": "C–H 1.32 Å", "log10_prefactor": 12.8}, {"step": "HCN* → HCN(g)", "times": "5", "rev-vdW-DF2": [1.42, 1.42, 2.4, 5.0, 6.7], "r²SCAN+rVV10": [1.67, 1.67, -0.2, 2.8, 4.9], "optB88-vdW": [1.27, 1.27, 3.9, 6.2, 7.8], "RPBE": [0.67, 0.67, 10.3, 11.5, 12.3], "log10_prefactor": 17.4}, {"step": "2 H* → H2*", "times": "13/2", "values": "as above"}, {"step": "H2* → H2(g)", "times": "13/2", "values": "as above"}]}]}, "competing_reactions": {"fastest_steps_of_each_reactant_and_ligand": {"IrCp(CO)2*": [{"step": "IrCp(CO)2* → IrCp(CO)* + CO*", "values": "as above"}, {"step": "IrCp(CO)2* → Ir(CO)2* + (Cp)*", "rev-vdW-DF2": [-0.21, 0.41, 9.0, 9.7, 10.2], "r²SCAN+rVV10": [-0.23, 0.41, 9.0, 9.7, 10.2], "optB88-vdW": [-0.23, 0.43, 8.7, 9.5, 10.0], "RPBE": [-0.46, 0.43, 8.7, 9.5, 10.0], "bonds_at_the_saddle": "Ir–C 2.40 Å", "log10_prefactor": 13.3}, {"step": "IrCp(CO)2* → Ir(cyclo[CCHCHCHCH])(CO)2* + H*", "rev-vdW-DF2": [-0.34, 0.69, 7.1, 8.2, 9.0], "r²SCAN+rVV10": [-0.44, 0.62, 7.9, 8.9, 9.5], "optB88-vdW": [-0.29, 0.8, 5.9, 7.3, 8.2], "RPBE": [-0.31, 0.69, 7.2, 8.3, 9.0], "bonds_at_the_saddle": "C–H 1.44 Å", "log10_prefactor": 14.3}, {"step": "IrCp(CO)2* → IrCp(CO)2(g)", "rev-vdW-DF2": [3.55, 3.55, -18.5, -11.9, -7.3], "r²SCAN+rVV10": [4.08, 4.08, -24.1, -16.6, -11.3], "optB88-vdW": [3.45, 3.45, -17.4, -11.0, -6.6], "RPBE": [1.36, 1.36, 4.8, 7.3, 9.1], "log10_prefactor": 19.3}], "(CH3)2NNH2*": [{"step": "(CH3)2NNH2* → N(CH3)2* + NH2*", "values": "as above"}, {"step": "(CH3)2NNH2* → CH3N(CH2)NH2* + H*", "rev-vdW-DF2": [-0.43, 0.74, 7.0, 8.1, 8.9], "r²SCAN+rVV10": [-0.52, 0.77, 6.7, 7.9, 8.7], "optB88-vdW": [-0.35, 0.8, 6.3, 7.6, 8.4], "RPBE": [-0.29, 0.68, 7.5, 8.6, 9.3], "bonds_at_the_saddle": "C–H 1.52 Å", "log10_prefactor": 14.6}, {"step": "(CH3)2NNH2* → (CH3)2NNH2(g)", "rev-vdW-DF2": [1.85, 1.85, -0.4, 2.8, 5.0], "r²SCAN+rVV10": [2.19, 2.19, -4.1, -0.2, 2.4], "optB88-vdW": [1.83, 1.83, -0.2, 3.0, 5.2], "RPBE": [0.47, 0.47, 13.0, 13.1, 13.1], "log10_prefactor": 19.0}], "(Cp)*": [{"step": "(Cp)* → cyclo[CCHCHCHCH]* + H*", "rev-vdW-DF2": [0.6, 1.15, 2.8, 4.7, 6.0], "r²SCAN+rVV10": [0.56, 1.15, 2.8, 4.7, 6.0], "optB88-vdW": [0.66, 1.21, 2.1, 4.1, 5.6], "RPBE": [0.68, 1.21, 2.2, 4.2, 5.6], "bonds_at_the_saddle": "C–H 1.57 Å", "log10_prefactor": 14.8}, {"step": "(Cp)* → CHCHCHCHCH*", "rev-vdW-DF2": [0.11, 1.13, 1.6, 3.7, 5.1], "r²SCAN+rVV10": [0.09, 1.17, 1.3, 3.4, 4.8], "optB88-vdW": [0.15, 1.19, 1.0, 3.2, 4.7], "RPBE": [0.19, 1.21, 0.9, 3.0, 4.5], "bonds_at_the_saddle": "C–C 2.02 Å", "log10_prefactor": 13.6}], "CO*": [{"step": "CO* → CO(g)", "values": "as above"}, {"step": "CO* → C* + O*", "rev-vdW-DF2": [1.25, 3.12, -20.5, -14.8, -10.8], "r²SCAN+rVV10": [1.18, 3.24, -21.8, -15.9, -11.8], "optB88-vdW": [1.36, 3.23, -21.7, -15.8, -11.7], "RPBE": [1.66, 3.49, -24.5, -18.1, -13.6], "bonds_at_the_saddle": "C–O 1.82 Å", "log10_prefactor": 12.6}]}, "the_precursor_alone": {"about": "One dose and purge of the precursor on the clean face at 400 °C, in rev-vdW-DF2's simulation.", "gases_given_off_less_taken_up_per_nm2": {"CO(g)": 8.4, "IrCp(CO)2(g)": -4.2, "H2(g)": 3.7, "CpH(g)": 0.31}, "left_on_each_nm2": {"CCHCHCHC*": 3.9}, "one_of_its_routes": "IrCp(CO)2(g) → Ir(s) + CCHCHCHC* + 2 CO(g) + H2(g)", "steps": [{"step": "IrCp(CO)2(g) → IrCp(CO)2*", "values": "as above"}, {"step": "IrCp(CO)2* → IrCp(CO)* + CO*", "values": "as above"}, {"step": "IrCp(CO)* → Ir(Cp)* + CO*", "values": "as above"}, {"step": "Ir(Cp)* → Ir* + (Cp)*", "note": "Its top is the highest of several saddles.", "rev-vdW-DF2": [0.58, 1.16, -0.8, 1.2, 2.6], "r²SCAN+rVV10": [0.58, 1.19, -1.2, 0.9, 2.3], "optB88-vdW": [0.65, 1.24, -1.7, 0.4, 1.9], "RPBE": [1.27, 1.9, -8.7, -5.4, -3.0], "bonds_at_the_saddle": "Ir–C 2.44 Å", "log10_prefactor": 11.4}, {"step": "(Cp)* → cyclo[CCHCHCHCH]* + H*", "values": "as above"}, {"step": "cyclo[CCHCHCHCH]* → CHCHCHCHC*", "values": "as above"}, {"step": "CHCHCHCHC* → CCHCHCHC* + H*", "values": "as above"}, {"step": "CO* → CO(g)", "times": "2", "values": "as above"}, {"step": "2 H* → H2*", "values": "as above"}, {"step": "H2* → H2(g)", "values": "as above"}, {"step": "Ir* → Ir(s)", "values": "as above"}]}, "by_thermodynamics": {"about": "Each reactant's most favourable overall reaction by itself or with the film, whatever its rate, among the calculated solids and this network's gases, by rev-vdW-DF2's free energy at 300 °C.", "IrCp(CO)2": {"reaction": "IrCp(CO)2(g) → Ir(s) + 19/4 C(s) + CO2(g) + 5/4 CH4(g)", "electronic energy, and free energy at 200, 300 and 400 °C with each gas at 1 bar, in eV": {"rev-vdW-DF2": [-3.67, -4.13, -4.22, -4.3], "r²SCAN+rVV10": [-3.79, -4.25, -4.34, -4.42], "optB88-vdW": [-3.68, -4.13, -4.22, -4.31], "RPBE": [-2.6, -3.05, -3.14, -3.23]}, "agreement": "The functionals agree on the sign at 300 °C, where they differ by up to 1.20 eV, or 30% of its mean size."}, "(CH3)2NNH2": {"reaction": "(CH3)2NNH2(g) → N2(g) + 2 CH4(g)", "electronic energy, and free energy at 200, 300 and 400 °C with each gas at 1 bar, in eV": {"rev-vdW-DF2": [-1.71, -3.26, -3.54, -3.81], "r²SCAN+rVV10": [-1.76, -3.32, -3.59, -3.87], "optB88-vdW": [-1.83, -3.38, -3.66, -3.94], "RPBE": [-2.3, -3.86, -4.13, -4.41]}, "agreement": "The functionals agree on the sign at 300 °C, where they differ by up to 0.59 eV, or 16% of its mean size."}}, "decomposition_in_the_gas": {"method": "Single points in Gaussian bases in our DFT code, on PBE0-D3(BJ) structures, for the single steps that a search with the learned potential OrbMol-v2 found likeliest. Saddles have transition-state theory's rates, and bonds that break without one a ceiling, from rejoining at every collision. The rates are for 10 Pa of the vapour in 100 Pa of N2, and are forward ones alone, so less is lost where the products rejoin. Surfaces, chains and routes of several steps aren't counted, and can be far faster. Against 5 measured rates of silanes' and aluminium alkyls' eliminations at high pressure, the rates were off by a mean factor of 18.1 in ωB97M-V, 19.8 in PBE0-D3(BJ) and 86.0 in r²SCAN-D4. As free-energy barriers, in ωB97M-V, 8 differences between them of over 0.2 eV (0.68 on average) were 29% off, and 100% had the right sign. So ωB97M-V missed our pass mark (tenfold, with differences under 50% off and 85% right in sign). No transition metal's rate was checked, nor the slowing at low pressure. These rates aren't in the simulation.", "IrCp(CO)2": {"fastest_at_400_°C": "IrCp(CO)2 → IrCp(CO) + CO", "doubts": ["Some of these results are doubtful; see the notes after them."], "log10 of a ceiling on the calculated channels' forward rate per second at 200, 300 and 400 °C": {"ωB97M-V": [-11.3, -6.1, -2.4], "PBE0-D3(BJ)": [-14.3, -8.5, -4.5], "r²SCAN-D4": [-14.4, -8.6, -4.6], "ωB97M(2)": [-14.0, -8.3, -4.4], "CCSD(T)": [-12.7, -7.2, -3.4]}, "notes_on_the_results": {"doubts": ["The fastest channel, IrCp(CO)2 → IrCp(CO) + CO, needs a change of spin, so its real rate may be lower by many powers of ten."]}}, "(CH3)2NNH2": {"fastest_at_400_°C": "(CH3)2NNH2 → N(CH3)2 + NH2", "log10 of a ceiling on the calculated channels' forward rate per second at 200, 300 and 400 °C": {"ωB97M-V": [-9.6, -4.9, -1.7], "PBE0-D3(BJ)": [-8.5, -4.0, -1.1], "r²SCAN-D4": [-6.3, -2.5, 0.1], "ωB97M(2)": [-10.2, -5.3, -2.0], "CCSD(T)": [-9.4, -4.7, -1.6]}}}}, "simulated_growth": {"about": "Simulated every 25 °C. Growth is the metal's atoms a nm² in the last cycle, and counts from 0.15. It's unlimited, as in chemical vapour deposition, if it's over 30 or if a dose of the precursor by itself still deposits over a quarter as much after 200 to 1,900 s of it, on the shared steps, which lack any traps or routes that this cycle's add. That deposit may then still be changing, by tenfold or more. What one reactant deposits otherwise is named at about that share, and etching is a net loss of the metal. Such rates assume an endless supply of gas. Self-limited growth needn't be saturated, since the cycle may clear the residues that stop a reactant by itself. A window is where growth is self-limited, the metal's share of the deposit is within 9 at.% of the film's, the precursor doesn't go on depositing with its residues, and no foreign solid is named. One is named only if it's favoured at the end of every dose (in unlimited growth, of the precursor's), among the elements and the incomplete set of compounds, nearly all binary, that were calculated. The face also has to hold over one atom a nm² of each of its foreign elements, even if only in whole ligands, so a solid may be favoured within a window too. Of several, the one that gains most for each of its atoms is named, though another may be more stable. All four functionals put every checked deposition from a halide, a carbonyl or RuO4 too far uphill, by about half of its enthalpy's mean size, so a lack of growth, or etching, may be false even where they agree.", "doubt": "As the precursor lands, a ligand already lets go of much of its hold on the metal, so its binding includes that, and its first barriers aren't those of the whole molecule. Whether a search finds such a form is partly chance, and can make similar precursors' binding differ by over 2 eV. The precursor's carbon has no sink in the model's main runs, so any that stays shuts the face, and limits the growth by assumption. A lack of deposition by the precursor alone, or a window's upper end, is therefore no sign that it's stable. In the other limit, if its carbon can also become graphite with no barrier, which may be too easy, the precursor alone first goes on depositing at 450 °C in rev-vdW-DF2. Only bare C atoms and chains become graphite, so any other fragments can jam the face, and delay that by over 100 K. ", "rev-vdW-DF2": {"outcomes": {"50 to 475 °C": "no growth of Ir, with solid C favoured", "500 °C": "self-limited growth, with solid C favoured", "525 °C": "no growth of Ir, with solid C favoured", "550 to 650 °C": "self-limited growth, with solid C favoured"}, "°C": [100, 150, 200, 250, 300, 350, 400], "Ir in a cycle": [0, 0.026, 0, 0, 0, 0, 0], "Ir from the precursor alone, with no sink for its carbon": [0, 0.024, 0, 0, 0, 0, 0], "Ir from the precursor alone, if its residues can form solids, and its carbon graphite, with no barrier": [0, 0.024, 0, 0, 0, 0, 0], "still_changing_in_the_last_cycle": "150 °C", "earlier_cycles_that_did_grow_where_the_last_doesn't,_if_ten_or_more": {"150 °C": 13, "175 °C": 10}, "C left in broken ligands by its first dose": [8.5, 6.3, 13, 19, 19, 19, 19], "at_400_°C_where_the_cycles_give_no_growth": {"left_on_each_nm2": {"N*": 3.9, "CCHCHCHC*": 2.2, "CCHCHC*": 1.9}, "most_limiting_step": "None was confirmed. Making CCHCHCHC* → CHCHCHC* + C* ten times faster both ways raises the growth a few cycles later from 0.0013 to 0.002, the most of 26 tried that pile up no residue, but that gain fades. Over the last 20 of 200 more cycles the mean growth is 7.1e-05 with that haste, and 0.00049 without. No other step was followed so long."}}, "r²SCAN+rVV10": {"outcomes": {"50 to 500 °C": "no growth of Ir, with solid C favoured", "525 to 650 °C": "self-limited growth, with solid C favoured"}, "°C": [100, 150, 200, 250, 300, 350, 400], "Ir in a cycle": [0, 0.066, 0, 0, 0, 0, 0], "Ir from the precursor alone, with no sink for its carbon": [0, 0.024, 0, 0, 0, 0, 0], "Ir from the precursor alone, if its residues can form solids, and its carbon graphite, with no barrier": [0, 0.024, 0, 0, 0, 0, 0], "still_changing_in_the_last_cycle": "175 °C", "earlier_cycles_that_did_grow_where_the_last_doesn't,_if_ten_or_more": {"175 °C": 25}, "C left in broken ligands by its first dose": [5.2, 5.3, 6.8, 19, 19, 19, 19], "at_400_°C_where_the_cycles_give_no_growth": {"left_on_each_nm2": {"N*": 4.0, "CCHCHCHC*": 3.5, "CCHCHC*": 0.4}}}, "optB88-vdW": {"outcomes": {"50 to 450 °C": "no growth of Ir, with solid C favoured", "475 to 500 °C": "self-limited growth, with solid C favoured", "525 to 550 °C": "no growth of Ir, with solid C favoured", "575 to 650 °C": "self-limited growth, with solid C favoured"}, "°C": [100, 150, 200, 250, 300, 350, 400], "Ir in a cycle": [0, 0.033, 0, 0, 0, 0, 0], "Ir from the precursor alone, with no sink for its carbon": [0, 0.019, 0, 0, 0, 0, 0], "Ir from the precursor alone, if its residues can form solids, and its carbon graphite, with no barrier": [0, 0.019, 0, 0, 0, 0, 0], "still_changing_in_the_last_cycle": "175 °C", "earlier_cycles_that_did_grow_where_the_last_doesn't,_if_ten_or_more": {"175 °C": 15}, "C left in broken ligands by its first dose": [2.9, 2.2, 2.5, 17, 19, 19, 19], "at_400_°C_where_the_cycles_give_no_growth": {"left_on_each_nm2": {"N*": 3.9, "CCHCHCHC*": 2.2, "CCHCHC*": 1.9}}}, "RPBE": {"outcomes": {"50 to 350 °C": "no growth of Ir, with solid C favoured", "375 °C": "self-limited growth, with solid C favoured", "400 to 450 °C": "self-limited growth", "475 to 525 °C": "self-limited growth, with solid C favoured", "550 to 650 °C": "self-limited growth"}, "°C": [100, 150, 200, 250, 300, 350, 400], "Ir in a cycle": [0, 0, 0, 0.0097, 0, 0, 2.7], "Ir from the precursor alone, with no sink for its carbon": [0, 0, 0, 0, 0.0099, 0.014, 0], "Ir from the precursor alone, if its residues can form solids, and its carbon graphite, with no barrier": [0, 0, 0, 0, 0.01, 0.017, 2.1], "still_changing_in_the_last_cycle": "275 °C", "C left in broken ligands by its first dose": [0, 0, 0, 0.023, 0.49, 5.5, 13], "at_350_°C_where_the_cycles_give_no_growth": {"left_on_each_nm2": {"CCHCHC*": 4.3, "N*": 1.2}, "most_limiting_step": "The face is still slowly filling with C, of which the doses remove less than they bring."}}, "rev-vdW-DF2, if every adsorbate crowds every other": {"50 °C": "no growth of Ir", "75 to 425 °C": "no growth of Ir, with solid C favoured", "450 °C": "self-limited growth, with solid C favoured", "475 to 650 °C": "self-limited growth"}}, "one_simulated_cycle": {"about": "Cycle 10 of rev-vdW-DF2's simulation at 500 °C, on each nm². Only the largest amounts are given.", "doses": [{"dose": "IrCp(CO)2", "gases_given_off_less_taken_up": {"CO(g)": 1.1, "HCN(g)": 0.86, "IrCp(CO)2(g)": -0.56, "N2(g)": 0.15, "H2(g)": 0.15, "C2H2(g)": 0.017}, "left_after_its_purge": {"CCHCHC*": 4.0, "N*": 3.1, "CCHCHCHC*": 0.35}}, {"dose": "(CH3)2NNH2", "gases_given_off_less_taken_up": {"H2(g)": 55000, "(CH3)2NNH2(g)": -30000, "HCN(g)": 22000, "CH3NCH2(g)": 18000, "N2(g)": 7100, "NH3(g)": 4200, "CH2NH(g)": 0.45}, "left_after_its_purge": {"CCHCHC*": 3.7, "N*": 3.6, "CN*": 0.72, "C*": 0.23}}]}, "simulated_window_up_to_400_°C": {"rev-vdW-DF2": "none", "r²SCAN+rVV10": "none", "optB88-vdW": "none", "RPBE": "400 °C", "agreement": "The functionals disagree on whether there is one.", "rev-vdW-DF2, if every adsorbate crowds every other": "none", "what the precursor's own deposition leaves of each window if its carbon can also become graphite with no barrier": {"RPBE": "none"}, "self-limited growth, without the window's other conditions": {"rev-vdW-DF2": "none", "r²SCAN+rVV10": "none", "optB88-vdW": "none", "RPBE": "375 to 400 °C"}}}